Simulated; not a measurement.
{"formula": "RhPSe", "space_group": "P2_13", "property": "point defect", "of": {"defect": "Rh vacancy"}, "method": {"name": "r²SCAN supercell at one k-point, searched from several starting structures in PBEsol, corrected for its size, and set against HSE06's band edges", "program": "VASP 6.6.1, with our DFT code for the band edges and the permittivity, and pydefect 0.10.1 for the correction", "known_error": "This sort of defect wasn't checked systematically, but donors' levels deeper than 0.1 eV were 0.4 eV from measured ones on average, and anion vacancies' 0.6 eV; formation energies were 0.5 eV off for Schottky and Frenkel pairs, nearly all in halides, and a like calculation of neutral oxygen vacancies was 0.8 eV off."}, "notes": ["Two or more of the vacancy's holes can bond the anions around it in many ways, and the search began from few of those. In our tests on cations' vacancies a wider one lowered some states by over 1 eV, and changed the stable charges of 25 of 38, mostly by adding a positive one low in the gap. So at the charges that hold that many holes the energy may be too high, and a stable charge or a level may be missing or wrong.", "The remaining notes are on the crystal's structure and ground state.", "A real form can lie above another if it is made at high pressure or temperature. DFT can also misrank two forms, as r²SCAN puts rutile above anatase, and hcp Co above bcc.", "The gap in r²SCAN is typically 20 to 30% too narrow, by our tests."], "values": {"host_band_gap_eV": 1.85, "stable_charges": [3, 2, 1, 0, -1, -2, -3], "further_charges_may_be_stable": true, "transition_levels": [{"charges": "+3/+2", "above_valence_band_eV": 0.27, "below_conduction_band_eV": 1.58}, {"charges": "+2/+1", "above_valence_band_eV": 0.42, "below_conduction_band_eV": 1.43}, {"charges": "+1/0", "above_valence_band_eV": 0.57, "below_conduction_band_eV": 1.27}, {"charges": "0/-1", "above_valence_band_eV": 0.98, "below_conduction_band_eV": 0.87}, {"charges": "-1/-2", "above_valence_band_eV": 1.11, "below_conduction_band_eV": 0.74}, {"charges": "-2/-3", "above_valence_band_eV": 1.31, "below_conduction_band_eV": 0.54}], "formation_energy_with_fermi_level_at_valence_band_top_eV": {"+3": 1.6, "+2": 1.87, "+1": 2.29, "0": 2.87, "-1": 3.85, "-2": 4.96, "-3": 6.27}, "formation_energy_with_fermi_level_in_mid_gap_eV": 2.87, "growth_for_these_energies": {"favours_the_defect": "most", "chemical_potentials_from_elements_at_0_K_eV": {"Rh": -1.98}, "in_equilibrium_with": ["solid RhP₃ from the Materials Project", "solid P₂Se₇ (structure by analogy)"]}, "opposite_growth": {"chemical_potentials_from_elements_at_0_K_eV": {"Rh": -0.73}, "in_equilibrium_with": ["solid RhSe₂ from the Materials Project", "solid Rh₂P from the Materials Project"], "adds_to_formation_energy_eV": 1.24}, "unpaired_electrons": {"+3": 0, "+2": 1, "+1": 2, "0": null, "-1": null, "-2": 1, "-3": 0}, "capture_of_a_carrier": {"charge_before": -1, "captures": "hole", "zero_phonon_line_eV": 0.98, "relaxation_energy_eV": 0.13, "mean_phonon_energy_meV": 30, "huang_rhys_factor": 4.2, "classical_barrier_to_nonradiative_capture_eV": 1.4, "emission_peak_if_radiative_eV": 0.85, "emission_width_at_300_K_eV": 0.2}}, "structure": {"cell": {"a": 5.826}, "sites": [["Rh", "4a", 0.0138, 0.0138, 0.0138], ["P", "4a", 0.6135, 0.6135, 0.6135], ["Se", "4a", 0.3847, 0.3847, 0.3847]], "relaxed_in": "r²SCAN", "starting_structure": "a calculated one from the Materials Project"}, "ground_state": {"method": "r²SCAN", "program": "our DFT code", "energy_above_hull_meV_per_atom": 20, "magnetic_order": "none"}, "notes_on_the_results": {"notes": ["Charges from +3 to −3 were calculated, in a supercell of 48 atoms whose images lie 10.1 Å apart. There, at one mean-value k-point, away from Γ, VASP relaxed 24 defect structures with PBEsol, and then, with r²SCAN, the best at each charge that the defect held. A relaxation stops, often at its first step in the second functional, once it is predicted to gain under 4 meV more in the first or 8 meV in the second, and that gain is counted. One that runs out of steps may have up to 50 meV left. The size correction (after Kumagai and Oba) uses a static permittivity of 20.", "Aligned by the mean electrostatic potential, HSE06's valence-band top lies 0.29 eV below r²SCAN's, and its conduction-band bottom 0.18 eV above r²SCAN's, whose gap is 1.38 eV with the supercell's settings. Unless it is said below, a deep level stays put while those edges move, so its depth changes by that edge's shift.", "At a charge of +1, with two unpaired electrons and 39% of the atoms' spin on two P, its 3 nearest P (at first 2.37 Å away) move by 0.2 to 0.4 Å outwards, and its 3 nearest Se (at first 2.51 Å away) move about 0.05 Å inwards. At a charge of 0, with one unpaired electron and 48% of the atoms' spin on three P, its 3 nearest P (at first 2.37 Å away) move about 0.2 Å outwards, and its 3 nearest Se (at first 2.51 Å away) move about 0.05 Å inwards. At a charge of +2, with one unpaired electron and 40% of the atoms' spin on one P, its 3 nearest P (at first 2.37 Å away) move by 0.2 to 0.5 Å outwards, and its 3 nearest Se (at first 2.51 Å away) move about 0.05 Å inwards. At a charge of +3, its 3 nearest P (at first 2.37 Å away) move about 0.45 Å outwards, and its 3 nearest Se (at first 2.51 Å away) move about 0.05 Å inwards. At a charge of −1, with two unpaired electrons and 51% of the atoms' spin on three P and two Rh, its 3 nearest P (at first 2.37 Å away) move about 0.1 Å outwards, and its 3 nearest Se (at first 2.51 Å away) move about 0.05 Å inwards.", "At a charge of −1 the defect can capture a hole from the valence-band top, which frees 0.98 eV. The atoms then move, by 1.2 amu^½ Å in mass-weighted distance, and give 0.13 eV to phonons, so the emission peaks at 0.85 eV. By the forces that set off that motion, the phonons' mean energy is 30 meV, and so the Huang–Rhys factor is 4.2. That makes the band 0.15 eV wide at half its height in the cold, and 0.20 eV at 300 K. The two states' parabolas cross 1.4 eV up, which is the classical barrier to capture without light. Any error in HSE06's gap passes into these energies. Stiff modes rule the phonons' mean energy, so the Huang–Rhys factor is a lower bound. In our tests in GaN, this method's emission peaks were 0.15 to 0.9 eV too low.", "The spin isn't settled, since with three unpaired electrons the charge of 0 lies only about 0.04 eV higher than with one; and with no unpaired electrons the charge of −1 lies only about 0.13 eV higher than with two. That near the valence-band top, and at so high a charge, (+3/+2) may not lie in the gap at all, given the error of the correction for the cell's size.", "The size correction reaches 1.6 eV, so the energy at a charge of −3 is less sure. The level (+3/+2) lies inside r²SCAN's own valence band, and would leave the gap if it moved with that edge to HSE06's. The charges +2, +1, −1 and −2 are stable by 0.10 eV at most, which is within this method's error, so they may not all be stable. Its structure at a charge of −2 and −3 isn't described here, and may differ by bonds that are broken or made. Each charge's spin was chosen at a k-point that splits degenerate levels, and in PBEsol unless another came close there, so a higher one may be the true one.", "The remaining notes are on the crystal's structure and ground state.", "The crystal lies 20 meV per atom above another structure of this formula, one from Alexandria in space group Pca2_1."]}, "run_times": {"this_property": ["Our DFT code, r²SCAN single point (12 atoms, 54 k-points): 7 s on 4 vCPUs (AMD EPYC).", "Our DFT code, HSE06 single point with band energies (12 atoms, 5×5×5 k-mesh, bands at 3 k-points): 1.7 min on 16 vCPUs (AMD EPYC).", "Our DFT code, r²SCAN single point with band energies (12 atoms, 5×5×5 k-mesh, bands at 4 k-points): 11 s on 4 vCPUs (AMD EPYC).", "Our DFT code, r²SCAN DFPT Γ-point phonons, permittivity and Born charges with their ground state (12 atoms, 5×5×5 k-mesh, further k-points of its own for the field's response): 39 s on 16 vCPUs (AMD EPYC).", "pydefect, finite-size charge corrections, 28 runs: 1 to 3 s each on 4 vCPUs, summing to 56 s.", "Its runs, timed or not, include those on the perfect crystal, and any on an element, but not those behind its hull of competing phases."]}}